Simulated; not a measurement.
{"formula": "SrC2O2N2", "space_group": "R3c", "property": "point defect", "of": {"defect": "Cl on O's site", "site": ["O", "18b", 0.141, 0.4278, 0.8132]}, "method": {"name": "r²SCAN supercell at one k-point, searched from several starting structures in PBEsol, corrected for its size, and set against HSE06's band edges", "program": "VASP 6.6.1, with our DFT code for the band edges and the permittivity, and pydefect 0.10.1 for the correction"}, "notes": ["Only the nearest neighbours are listed, so longer bonds may be left out.", "The remaining notes are on the crystal's structure and ground state.", "The gap in r²SCAN is typically 20 to 30% too narrow, by our tests."], "caution": "Some of these results are doubtful; see the notes after them.", "structure": {"cell": {"a": 11.914, "c": 12.56}, "sites": [["Sr", "18b", 0.0049, 0.3573, 0], ["C", "18b", 0.1204, 0.022, 0.1416], ["C", "18b", 0.1263, 0.0423, 0.8811], ["O", "18b", 0.141, 0.4278, 0.8132], ["O", "18b", 0.1704, 0.4175, 0.5421], ["N", "18b", 0.023, 0.1247, 0.6405], ["N", "18b", 0.0442, 0.1306, 0.3827]], "relaxed_in": "r²SCAN", "starting_structure": "a measured one from the Crystallography Open Database"}, "values": {"stable_charges": null, "transition_levels": null, "formation_energy_with_fermi_level_at_valence_band_top_eV": null, "formation_energy_with_fermi_level_in_mid_gap_eV": null}, "ground_state": {"method": "r²SCAN", "program": "our DFT code", "energy_above_hull_meV_per_atom": 0, "magnetic_order": "none"}, "notes_on_the_results": {"notes": ["Charges from +1 to −3 were calculated, in a supercell of 84 atoms whose images lie 10.8 Å apart. There, at one mean-value k-point, away from Γ, VASP relaxed 19 defect structures with PBEsol, and then, with r²SCAN, the best at each charge that the defect held. A relaxation stops, often at its first step in the second functional, once it is predicted to gain under 4 meV more in the first or 8 meV in the second, and that gain is counted. One that runs out of steps may have up to 50 meV left. The size correction (after Kumagai and Oba) uses a static permittivity of 8.8 to 8.9 by axis. Of two sites it is on the one that is lowest at a charge of +1, by 0.02 eV in PBEsol. Its other charges were started only there, and on another site its levels may differ.", "The band edges are HSE06's, by our DFT code, 5.4 eV apart. Aligned by the mean electrostatic potential, HSE06's valence-band top lies 0.54 eV below r²SCAN's, and its conduction-band bottom 0.39 eV above r²SCAN's, whose gap is 4.45 eV with the supercell's settings. Unless it is said below, a deep level stays put while those edges move, so its depth changes by that edge's shift.", "The defect's levels aren't settled, since at a charge of −3 the whole cell rearranged. Started from the same rearrangement, the perfect supercell gains nothing that matters in PBEsol, so the rearrangement is the defect's own, and reaches too far for this cell.", "The study goes on without counting those runs of the defect, so none of the numbers below is settled. That leaves no calculated state at a charge of −3, though one there may be stable. It may lie far lower, so any formation energy below may be far too high, and any charge beyond those that were calculated is a guess. As the Fermi level rises through the gap, the defect's charge goes from +1 to −1, then −2. (+1/−1) lies 3.29 eV above the valence-band top and 2.09 eV below the conduction-band bottom. It takes more than one electron at once, but there the charge 0 lies 0.07 eV higher, so near that a negative U isn't shown. (−1/−2) lies 4.83 eV above the valence-band top and 0.55 eV below the conduction-band bottom. A missing state could only deepen the donor level.", "At a charge of +1, it has 1 C at 1.76 Å, where O had 1 C at 1.29 Å, and lies 0.4 Å off the site, and one Sr atom has moved 0.9 Å away from the defect's site. At a charge of −1, it has 3 Sr at 2.82 to 2.96 Å, 1 C at 2.83 Å, 2 N at 3.12 to 3.24 Å and 4 O at 3.16 to 3.32 Å, where O had 1 C at 1.29 Å, 2 N at 2.25 to 2.28 Å, 3 Sr at 2.53 to 2.80 Å and 4 O at 3.06 to 3.43 Å, and lies 0.6 Å off the site, and one C atom has moved 1.5 Å away from the defect's site. At a charge of −2, with one unpaired electron and 64% of the atoms' spin on one C, it has 3 Sr at 2.76 to 3.00 Å, 1 C at 2.88 Å, 3 O at 3.07 to 3.28 Å and 2 N at 3.18 to 3.34 Å, where O had 1 C at 1.29 Å, 2 N at 2.25 to 2.28 Å, 3 Sr at 2.53 to 2.80 Å and 3 O at 3.06 to 3.43 Å, and lies 0.8 Å off the site, and one C atom has moved 1.4 Å away from the defect's site.", "Formation energy, not settled: 2.74 eV with the Fermi level in mid-gap (0.05 eV at the valence-band top and 0.70 eV at the conduction-band bottom), with chemical potentials, counted from the elements at 0 K, of −2.48 eV for Cl and −2.82 eV for O, in equilibrium with elemental C, solid SrCN₂ from the Materials Project, solid SrCO₃ from the Materials Project and solid Sr₂(CN₂)Cl₂ from the Materials Project. By these energies the crystal can't form from N₂ and O₂ at 1000 K and 1 bar (−1.03 eV for N and −1.10 eV for O), so the growth that needs the least of those gases is taken, whether or not it is the best.", "At a charge of −1 the defect can capture a hole from the valence-band top, which frees 3.22 eV. Its luminescence isn't settled, since its levels aren't, so these numbers are only for information. The atoms then move, by 8.7 amu^½ Å in mass-weighted distance, and give 2.32 eV to phonons, so the emission peaks at 0.90 eV. Of that relaxation, 0.33 eV is the correction for the cell's size, mostly for the ions' polarisation beyond it. The motion and its forces are only those within the cell. By the forces that set off that motion, the phonons' mean energy is 44 meV, and so the Huang–Rhys factor is 53. That makes the band 0.75 eV wide at half its height in the cold, and 0.90 eV at 300 K. The two states' parabolas cross 0.09 eV up, which is the classical barrier to capture without light. Any error in HSE06's gap passes into these energies. This capture is at the level (0/−1), 3.22 eV above the valence-band top and 2.16 eV below the conduction-band bottom. That isn't among the levels above, since the state at a charge of 0 misses being stable by 0.07 eV where it comes nearest. In that state, with one unpaired electron and 65% of the atoms' spin on one C, it has 1 C at 2.51 Å, 3 Sr at 2.83 to 3.02 Å and 1 O at 3.00 Å, where O had 1 C at 1.29 Å, 3 Sr at 2.53 to 2.80 Å and 1 O at 3.06 Å, and lies 0.8 Å off the site, and one O atom has moved 1.0 Å away from the defect's site.", "At a charge of +1, −1 and −3 at least one starting structure didn't settle, or rearranged the whole cell, and is left out.", "These further numbers aren't settled. A state at a charge of −3 isn't counted, since the whole cell rearranged. If it is counted, then by r²SCAN's own states, at +1, 0, −1, −2 and −3, the uncounted state at a charge of −3 misses being stable by 0.55 eV."], "on_the_method": {"known_error": "Twenty donors' levels were 0.15 eV from measured ones on average, but the seven deeper than 0.1 eV were 0.4 off and the worst 1.4; formation energies were 0.5 eV off for Schottky and Frenkel pairs, nearly all in halides, and a like calculation of neutral oxygen vacancies was 0.8 eV off."}}, "run_times": {"this_property": ["Our DFT code, r²SCAN single point (42 atoms, 3×3×3 k-mesh): 23 s on 4 vCPUs (Intel Xeon 6975P-C).", "Our DFT code, HSE06 single point with band energies (42 atoms, 3×3×3 k-mesh, bands at 1 k-point): 2.4 min on 16 vCPUs (AMD EPYC).", "Our DFT code, r²SCAN single point with band energies (42 atoms, 54 k-points, bands at 4 k-points): 15 s on 16 vCPUs (AMD EPYC).", "Our DFT code, r²SCAN DFPT Γ-point phonons, permittivity and Born charges with their ground state (42 atoms, 3×3×3 k-mesh, further k-points of its own for the field's response): 3.0 min on 16 vCPUs (AMD EPYC).", "pydefect, finite-size charge corrections, 21 runs: 2 to 3 s each on 4 vCPUs, summing to 50 s.", "Its runs, timed or not, include those on the perfect crystal, and any on an element, but not those behind its hull of competing phases."]}}